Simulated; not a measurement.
{"formula": "Ba3VO5", "space_group": "I4/mcm", "property": "altermagnetism and spin splitting", "method": {"name": "r²SCAN+U (U = 1 eV on V)", "program": "dft", "known_error": "Its classing of a given order agreed with a second analysis for all 137 antiferromagnets in our tests, so it is as sure as the calculated order and structure."}, "notes": ["These values belong to the calculated collinear order, which may well not be the real one, and another order would have others.", "The remaining notes are on the crystal's structure and ground state.", "r²SCAN+U can choose the wrong magnetic order, or give one to a crystal that really has none.", "A U can give moments to a compound with one d electron that really has none, as it does the metal SrVO₃, and VO₂, whose ions really pair."], "caution": "The crystal's structure or ground state is in some doubt; see the notes after the results.", "values": {"is_altermagnet": false, "largest_spin_moment_within_a_sphere_μB": 0.71}, "structure": {"cell": {"a": 7.27, "c": 11.89}, "sites": [["Ba", "4a", 0, 0, 0.25], ["Ba", "8h", 0.1796, 0.6796, 0], ["V", "4b", 0, 0.5, 0.25], ["O", "4c", 0, 0, 0], ["O", "16l", 0.1358, 0.6358, 0.344]], "relaxed_in": "r²SCAN+U (U = 1 eV on V)", "starting_structure": "a calculated one from the Materials Project"}, "ground_state": {"method": "r²SCAN+U", "program": "dft", "energy_above_hull_meV_per_atom": 0, "magnetic_order": "antiferromagnetic", "kind_of_order_is_decided_in_this_method": false}, "notes_on_the_results": {"notes": ["In the calculated order, spins are opposed in all of the V–V pairs at 5.14 Å and in all at 5.94 Å. The real crystal's pattern can be another.", "It isn't an altermagnet, since an inversion takes one spin's atoms to the other's, which makes the two spins' bands the same at every k-point. None of the orders that were searched is one.", "The remaining notes are on the crystal's structure and ground state.", "The magnetic order is undecided, since the lowest states are too close to rank with confidence.", "The gap depends on the order: in r²SCAN+U and on the same k-points, another state, with a net moment of 1.0 μB per formula unit, has a gap that is 0.17 eV narrower."]}}